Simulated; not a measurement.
{"formula": "Sr3MgPtO6", "space_group": "R-3c", "property": "point defect", "of": {"defect": "Sr vacancy"}, "method": {"name": "HSE06 supercell at one k-point, with the atoms held where r²SCAN left them after a search in PBEsol, and corrected for its size", "program": "VASP 6.6.1, with our DFT code for the band gap and the permittivities, and pydefect 0.10.1 for the correction", "known_error": "This sort of defect wasn't checked systematically, but donors' levels deeper than 0.1 eV were 0.3 eV from measured ones on average, and anion vacancies' 0.5 eV; it binds localised holes less deeply than our study in r²SCAN, by up to 2 eV in the widest gaps."}, "notes": ["Charges from +2 to −2 were calculated, in a supercell of 66 atoms whose images lie 9.6 Å apart. There, at one mean-value k-point, away from Γ, VASP relaxed 34 defect structures with PBEsol, and then, with r²SCAN, the best at each charge that the defect held. A relaxation stops, often at its first step in the second functional, once it is predicted to gain under 4 meV more in the first or 8 meV in the second, and that gain is counted. One that runs out of steps may have up to 50 meV left. The size correction (after Kumagai and Oba) uses a static permittivity of 11.6 to 11.9 by axis.", "At a charge of 0 or above, the vacancy's holes can bond the anions around it in many ways. So further starting structures brought those anions together, or moved one towards the empty site. The most promising new structures, if any, were also relaxed in r²SCAN, and count where it finds them clearly lower. A still lower one isn't ruled out.", "In such a compound of Pt, HSE06's gap may be too wide as well as too narrow, and the levels' depths err with it.", "The remaining notes are on the crystal's structure and ground state.", "In our tests on compounds of Rh, Ir, Pd, Pt or Au with oxygen or a halogen, the gap in r²SCAN was typically 30 to 50% narrower than HSE06's, which may itself be too wide."], "values": {"host_band_gap_eV": 4.49, "stable_charges": [0, -1, -2], "further_charges_may_be_stable": true, "transition_levels": [{"charges": "0/-1", "above_valence_band_eV": null, "below_conduction_band_eV": null}, {"charges": "-1/-2", "above_valence_band_eV": 0.81, "below_conduction_band_eV": 3.68}]}, "structure": {"cell": {"a": 9.637, "c": 11.114}, "sites": [["Sr", "18e", 0.3655, 0, 0.25], ["Mg", "6a", 0, 0, 0.25], ["Pt", "6b", 0, 0, 0], ["O", "36f", 0.0211, 0.1724, 0.3841]], "relaxed_in": "r²SCAN", "starting_structure": "a measured one from the Crystallography Open Database"}, "ground_state": {"method": "r²SCAN", "program": "our DFT code", "energy_above_hull_meV_per_atom": 0, "magnetic_order": "none"}, "notes_on_the_results": {"notes": ["VASP then ran HSE06 on two of the defect's structures and on the perfect cell, with the atoms held. Those are the states that were stable in r²SCAN or might become so, and the hybrid hasn't tested any other charge. The valence-band top is the perfect cell's highest level, moved by r²SCAN's step from its k-point to the true top, and the gap of 4.5 eV is HSE06's by our DFT code. These values leave out spin–orbit coupling, which narrows the ground state's gap by 0.07 eV.", "As the Fermi level rises through the gap, the defect's charge goes from 0 to −1, then −2. (0/−1) isn't settled: at a charge of 0, a further hole may well be held like the one before it, but this method can't show by how much. (−1/−2) lies 0.81 eV above the valence-band top and 3.68 eV below the conduction-band bottom. It isn't known whether the defect can turn positive.", "Counting from the valence-band top, the study from r²SCAN's energies, in the same gap, has (0/−1) not settled; (−1/−2) at 1.16 eV. That study's energy at a charge of −1 isn't plain r²SCAN's, whose self-interaction tends to spread a carrier. The trapped hole's energy is taken from its orbital, as calculated in the same structure without that carrier.", "At a charge of −2, its 8 nearest O (at first 2.47 to 2.72 Å away) move about 0.15 Å outwards. At a charge of −1, with one unpaired electron and 46% of the atoms' spin on one Pt, its 8 nearest O (at first 2.47 to 2.72 Å away) move about 0.1 Å outwards.", "With self-interaction taken out, the study in r²SCAN traps a hole 1.16 eV from the valence-band top, at a charge of −1. Methods can differ by half an eV or more on such a carrier, even on one structure."]}, "run_times": {"this_property": ["Our DFT code, r²SCAN single point (22 atoms, 32 k-points): 12 s on 4 vCPUs (AMD EPYC).", "Our DFT code, HSE06 single point with band energies (22 atoms, 3×3×3 k-mesh, bands at 3 k-points): 65 s on 16 vCPUs (AMD EPYC).", "Our DFT code, r²SCAN single point with band energies (22 atoms, 80 k-points, bands at 4 k-points): 21 s on 4 vCPUs (AMD EPYC).", "Our DFT code, r²SCAN DFPT Γ-point phonons, permittivity and Born charges with their ground state (22 atoms, 32 k-points, further k-points of its own for the field's response): 38 s on 16 vCPUs (AMD EPYC).", "pydefect, finite-size charge corrections, 33 runs: 2 to 3 s each on 4 vCPUs (AMD EPYC), summing to 74 s.", "Its runs, timed or not, include those on the perfect crystal, and the semilocal search for the defect's structures."]}}